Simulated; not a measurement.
{"formula": "CsK4Pu3O12", "space_group": "C2/m", "property": "electric field gradients and quadrupole couplings", "method": {"name": "r²SCAN+U (U = 1 eV on Pu)", "program": "dft", "known_error": "In our tests on 74 crystals, none a known magnet or with a U, 83 quadrupole couplings lay typically 10% from the measured ones, but small ones can be far off, and in four salts with nearly degenerate d orbitals Fe's Mössbauer splittings were mostly 1.6 to 3 times too large."}, "notes": ["The gradients are for atoms at rest. Vzz is the tensor's principal value of largest size. A coupling is the size of eQVzz/h, for the isotope's tabulated quadrupole moment Q (Stone, IAEA, INDC(NDS)-0833, 2021). A site's number counts its element's sites in the structure's order.", "Spin–orbit coupling is left out, which can move the gradients at and beside Pu. In our tests it moved some heavy elements' by next to nothing, and Bi's in Bi₂Se₃ by over half.", "The gradients are those of the magnetic state, whose order, uneven filling of the orbitals or slight distortion can give a site a gradient or an asymmetry that the structure's symmetry forbids. Where it makes a site's atoms differ, the largest is given. An NQR line leaves out the hyperfine field of that order, which would split it.", "The remaining notes are on the crystal's structure and ground state.", "With spin–orbit coupling a gap in r²SCAN+U is usually too narrow, so it needn't be nearer the real one than the gap without.", "r²SCAN+U can choose the wrong magnetic order, or give one to a crystal that really has none.", "With a U, an order of the f orbitals can distort a crystal far more than it really does."], "caution": "Some of these results are doubtful; see the notes after them.", "structure": {"cell": {"a": 8.76, "b": 12.457, "c": 7.597, "beta": 124.61}, "sites": [["Cs", "2a", 0, 0, 0], ["K", "2c", 0, 0, 0.5], ["K", "2d", 0, 0.5, 0.5], ["K", "4e", 0.25, 0.25, 0], ["Pu", "2b", 0, 0.5, 0], ["Pu", "4f", 0.25, 0.25, 0.5], ["O", "4h", 0, 0.2184, 0.5], ["O", "4i", 0.2652, 0, 0.9328], ["O", "8j", 0.0844, 0.3779, 0.2361], ["O", "8j", 0.1909, 0.1498, 0.2994]], "relaxed_in": "r²SCAN+U (U = 1 eV on Pu)", "starting_structure": "a calculated one from the Alexandria database"}, "values": {"sites": {"Cs": {"Vzz_1e21_V_per_m2": -3.16, "asymmetry": 0.15, "isotope": "133Cs", "quadrupole_coupling_size_MHz": 0.262, "highest_NQR_line_MHz": 0.056}, "K1": {"Vzz_1e21_V_per_m2": 4.23, "asymmetry": 0.51, "Vzz_axis": "at 90° to its shortest bond (to O)", "isotope": "39K", "quadrupole_coupling_size_MHz": 6.17, "highest_NQR_line_MHz": 3.22}, "K2": {"Vzz_1e21_V_per_m2": 2.23, "asymmetry": 0.46, "Vzz_axis": "at 45° to its shortest bond (to O)", "isotope": "39K", "quadrupole_coupling_size_MHz": 3.25, "highest_NQR_line_MHz": 1.68}, "K3": {"Vzz_1e21_V_per_m2": 2.71, "asymmetry": 0.57, "Vzz_axis": "at 60° to its shortest bond (to O)", "isotope": "39K", "quadrupole_coupling_size_MHz": 3.95, "highest_NQR_line_MHz": 2.08}, "Pu1": {"Vzz_1e21_V_per_m2": null}, "Pu2": {"Vzz_1e21_V_per_m2": null}, "O1": {"Vzz_1e21_V_per_m2": 4.28, "asymmetry": 0.01, "isotope": "17O", "quadrupole_coupling_size_MHz": 2.65, "highest_NQR_line_MHz": 0.795}, "O2": {"Vzz_1e21_V_per_m2": 5.35, "asymmetry": 0.06, "isotope": "17O", "quadrupole_coupling_size_MHz": 3.31, "highest_NQR_line_MHz": 0.993}, "O3": {"Vzz_1e21_V_per_m2": 5.18, "asymmetry": 0.28, "isotope": "17O", "quadrupole_coupling_size_MHz": 3.21, "highest_NQR_line_MHz": 0.948}, "O4": {"Vzz_1e21_V_per_m2": 4.33, "asymmetry": 0.2, "isotope": "17O", "quadrupole_coupling_size_MHz": 2.68, "highest_NQR_line_MHz": 0.798}}}, "ground_state": {"method": "r²SCAN+U", "program": "dft", "energy_above_hull_meV_per_atom": 71, "magnetic_order": "ferrimagnetic"}, "notes_on_the_results": {"notes": ["In 10²¹ V/m², Vzz comes out as +117 (asymmetry 0.03) at Pu1 and +105 (asymmetry 0.23) at Pu2. That isn't given as a value, since the f shell may be partly filled, and this calculation can't be relied on for which of its orbitals are filled.", "The remaining notes are on the crystal's structure and ground state.", "The crystal's relaxation moved far from the starting structure.", "The crystal's relaxation began in space group Im-3m with 20 atoms in the primitive cell, and didn't keep that symmetry.", "The ground state's moments on plutonium are the spins alone, without the orbital moments that spin–orbit coupling brings. The real moments on plutonium, and their order, may be quite different, or they may vanish.", "The electrons with a U may settle in several states, and this is the lowest that a search found in this cell."]}, "run_times": {"this_property": ["r²SCAN+U single point with electric field gradients (20 atoms, 120 k-points, spin-polarised): 79 s on 16 vCPUs (Intel Xeon)."]}}